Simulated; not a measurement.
{"formula": "Hf2Pd9Sb", "space_group": "P4/mmm", "property": "relaxed structure and formation energy", "method": {"name": "r²SCAN", "program": "dft", "known_error": "On alloys and other crystals with few anions or none in our tests, it missed measured formation enthalpies by 0.05 eV per atom and volumes by 1.5% on average. Its competing phases and elements may have used any of our builds. Put on one zero, their energies agreed within 0.13 meV per atom in nine of ten, but about one magnetic run in fifty ended in another state."}, "notes": ["A learned potential took the relaxation's first steps, and DFT finished it. No distortion of lower symmetry was looked for, except any that an order of spins or orbitals brings, so the crystal may be unstable against one.", "The values with spin–orbit coupling rest on a further run, with no atom moved. All the others leave it out.", "The hull is built from a list of measured and predicted phases of these elements, in the same method. Most of those were relaxed by a learned potential and then loosely by DFT, which in a few left the potential's cell as it was.", "In our tests the cohesive energies of 22 transition metals missed by 0.4 eV per atom on average, and a compound carries its elements' errors in proportion.", "The states at the Fermi level are averaged over about 0.1 eV.", "A label such as Pd1 counts that element's sites, in the structure's order.", "The formation energy is relative to hcp Hf, fcc Pd (ferromagnetic in r²SCAN, unlike the real metal; the moments lower that metal by about 10 meV per Pd atom) and rhombohedral Sb.", "Our list of phases has no other structure of this formula, so none was compared."], "values": {"formation_energy_eV_per_atom": -0.712, "energy_above_hull_meV_per_atom": 18, "cohesive_energy_eV_per_atom": 5.06, "band_gap_eV": 0.0, "states_at_fermi_level_per_eV_per_atom": 0.28, "unenhanced_sommerfeld_coefficient_mJ_per_K2_per_mol_of_atoms": 0.65, "density_g_per_cm3": 12.47, "volume_Å3_per_atom": 15.94, "magnetic_order": "none", "formation_energy_with_spin_orbit_eV_per_atom": -0.71, "band_gap_with_spin_orbit_eV": 0.0, "states_at_fermi_level_with_spin_orbit_per_eV_per_atom": 0.28, "dimensions_of_bonding": 3, "is_polar": false, "nearest_neighbours_Å": {"Hf–Pd": 2.79, "Pd–Pd": 2.8, "Pd–Sb": 2.82}, "neighbours": {"Hf": "12 Pd (4 at 2.79 and 8 at 2.82 Å) [cuboctahedron]", "Pd1": "4 Sb at 2.82 Å and 8 Pd at 2.88 Å [cuboctahedron]", "Pd2": "8 Pd (4 at 2.81 and 4 at 2.82 Å) and 4 Hf at 2.82 Å [cuboctahedron]", "Pd3": "8 Pd (4 at 2.80 and 4 at 2.81 Å) and 4 Hf at 2.82 Å [cuboctahedron]", "Pd4": "2 Hf at 2.79 Å, 8 Pd (2 at 2.80, 4 at 2.82 and 2 at 2.88 Å) and 2 Sb at 2.88 Å [cuboctahedron]", "Sb": "12 Pd (4 at 2.82 and 8 at 2.88 Å) [cuboctahedron]"}, "shortest_distances_of_other_pairs_Å": {"Hf–Hf": 3.98, "Sb–Sb": 3.99}, "lowest_mixture_of_other_formulas": [{"formula": "HfPd3", "space_group": "P6_3/mmc", "share_of_atoms": 0.643, "formation_energy_eV_per_atom": -0.881, "structure_is_from": "the Materials Project"}, {"formula": "Pd20Sb7", "space_group": "R-3", "share_of_atoms": 0.321, "formation_energy_eV_per_atom": -0.439, "structure_is_from": "the Materials Project"}, {"formula": "HfPd5", "space_group": "Cmmm", "share_of_atoms": 0.036, "formation_energy_eV_per_atom": -0.64, "structure_is_from": "the Materials Project"}], "energy_above_that_mixture_meV_per_atom": 18}, "structure": {"cell": {"a": 3.99, "c": 12.019}, "sites": [["Hf", "2g", 0, 0, 0.3345], ["Pd", "1c", 0.5, 0.5, 0], ["Pd", "2e", 0, 0.5, 0.5], ["Pd", "2h", 0.5, 0.5, 0.3355], ["Pd", "4i", 0, 0.5, 0.1725], ["Sb", "1a", 0, 0, 0]], "relaxed_in": "r²SCAN", "before_relaxation": {"source": "a calculated one from the Alexandria database", "space_group": "P4/mmm", "cell": {"a": 4.023, "c": 12.104}, "sites": [["Hf", "2g", 0, 0, 0.3345], ["Pd", "1c", 0.5, 0.5, 0], ["Pd", "2e", 0, 0.5, 0.5], ["Pd", "2h", 0.5, 0.5, 0.3352], ["Pd", "4i", 0, 0.5, 0.1724], ["Sb", "1a", 0, 0, 0]]}}, "notes_on_the_results": {"notes": ["The relaxed crystal is itself among the listed phases, one from Alexandria.", "No lower state came from starting with parallel spins."]}, "run_times": {"relaxation_and_ground_state": ["The learned potential PET-MAD, first guess at the structure, which DFT may not use (12 atoms): 9 s on 4 vCPUs (AMD EPYC).", "r²SCAN single point, 5 runs (12 atoms): from 19 s (50 k-points, spin-polarised) to 32 s (486 k-points) on 4 vCPUs (Intel Xeon), summing to 2.2 min.", "r²SCAN relaxation (12 atoms, 196 k-points, 5 steps): 7 s on 16 vCPUs (AMD EPYC).", "r²SCAN single point with band energies (12 atoms, 256 k-points, bands at 126 k-points): 8 s on 16 vCPUs (AMD EPYC).", "r²SCAN single point with density of states (12 atoms, 150 k-points, 1,200-point k-mesh for the density of states): 14 s on 16 vCPUs (Intel Xeon).", "r²SCAN+SOC single point with density of states (12 atoms, 150 k-points, 1,200-point k-mesh for the density of states): 57 s on 16 vCPUs (Intel Xeon).", "Together these used 32 vCPU-minutes."]}}